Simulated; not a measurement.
{"formula": "HgCdTe2", "space_group": "P3m1", "property": "doping limits", "method": {"name": "r²SCAN+rVV10 supercells of the charged native defects, at one k-point, corrected for their size, and set against HSE06's band edges", "program": "VASP 6.6.1, with our DFT code for the band edges and the permittivity, and pydefect 0.10.1 for the correction", "known_error": "Where two crystals' limits differed by 0.75 eV or more, the one with the lower value had reached the higher measured carrier density in 26 of 26 p-type pairs, mostly against three oxides, and 36 of 47 n-type ones, and in wide gaps the limits can be too hopeful by 0.7 eV or more."}, "notes": ["A limit is the Fermi level at which the first of these native defects costs nothing, and says nothing of whether a dopant dissolves or is shallow.", "The remaining notes are on the crystal's structure and ground state.", "With spin–orbit coupling a gap in r²SCAN+rVV10 is usually too narrow, so it needn't be nearer the real one than the gap without."], "caution": "Some of these results are doubtful; see the notes after them.", "values": {"host_band_gap_eV": 0.61, "p_type_limit_above_valence_band_eV": -0.31, "n_type_limit_below_conduction_band_eV": -0.45, "growth_for_these_limits": "the best for each doping"}, "structure": {"cell": {"a": 4.606, "c": 7.556}, "sites": [["Hg", "1a", 0, 0, 0], ["Cd", "1b", "1/3", "2/3", 0.4985], ["Te", "1a", 0, 0, 0.3747], ["Te", "1b", "1/3", "2/3", 0.8731]], "relaxed_in": "r²SCAN+rVV10", "starting_structure": "a calculated one from the Open Quantum Materials Database"}, "ground_state": {"method": "r²SCAN+rVV10", "program": "our DFT code", "energy_above_hull_meV_per_atom": 9, "magnetic_order": "none"}, "notes_on_the_results": {"notes": ["The limits are from vacancies of Hg, Cd and Te; interstitial Hg, Cd and Te; the antisites Te on Hg, Te on Cd, Hg on Te and Cd on Te. Net charges are in brackets, with any spin. With its electrons paired, each is taken at its usual charges, or, if it has none, at growing charges of both signs, up to one that is too great for it, and beyond 4 only as far as its ions' full charges lead. Unpaired electrons are tried where one of those states has a level for them. A listed state needn't be the defect's stable one anywhere in the gap, and at a high charge may include carriers that the host traps beside it. The supercell has 48 atoms, and its images lie 11.9 Å apart. There, at one mean-value k-point, away from Γ, VASP relaxed 62 defect structures with PBEsol, and then, with r²SCAN+rVV10, each defect's best at each charge that it held. A relaxation stops, often at its first step in the second functional, once it is predicted to gain under 4 meV more in the first or 8 meV in the second, and that gain is counted. One that runs out of steps may have up to 50 meV left. The size correction (after Kumagai and Oba) uses a static permittivity of 14.0 to 14.4 by axis, from our DFT code's perturbation theory with r²SCAN. That functional gives this crystal a direct gap of only 0.24 eV, so the permittivity is a rough one, from a coarse k-mesh that avoids the points of high symmetry.", "Aligned by the mean electrostatic potential, HSE06's valence-band top lies 0.20 eV below r²SCAN+rVV10's, and its conduction-band bottom 0.21 eV above r²SCAN+rVV10's, whose gap is 0.20 eV with the supercell's settings. Spin–orbit coupling is left out, and may narrow that gap by up to a few tenths of an eV. The chemical potentials are bounded by the crystal's competing phases, calculated in our DFT code with r²SCAN+rVV10 at 0 K. Any lower form of its own formula is ignored. These energies put the crystal 9 meV per atom above its competing phases of other formulas, which is within the functional's error, so it is taken as level with them, which narrows the chemical potentials' range or fixes them.", "p-type limit: −0.31 eV, counted from the valence-band top into the gap, and so inside the band. Only with the Fermi level there would interstitial Hg (2+) cost nothing. This is with chemical potentials, counted from the elements at 0 K, of −0.32 eV for Hg, −1.03 eV for Cd and 0.00 eV for Te, in equilibrium with elemental Te, solid CdTe from the Materials Project and solid HgTe from the Materials Project.", "In that growth, with the Fermi level at the valence-band top, the formation energies, in the order in which the donors would pin it, are 0.63 eV for interstitial Hg (2+), 0.79 eV for interstitial Cd (2+), 0.99 eV for Hg on Te (2+), 1.01 eV for the Te vacancy (2+), 1.07 eV for Te on Hg (2+), 1.09 eV for Te on Cd (2+), 2.14 eV for Cd on Te (2+), 1.10 eV for Te on Cd (+, spin 1/2), 1.18 eV for Te on Hg (+, spin 1/2), 1.18 eV for interstitial Hg (+, spin 1/2) and 2.68 eV for Cd on Te (+, spin 1/2). Interstitial Hg (2+) has 3 Te at 2.77 to 2.90 Å, 1 Hg at 3.07 Å and 2 Cd at 3.15 Å, and one Hg atom has moved 0.9 Å away from it.", "n-type limit: −0.45 eV, counted from the conduction-band bottom into the gap, and so inside the band. Only with the Fermi level there would the Hg vacancy (2−) and the Cd vacancy (2−) cost nothing. This is with chemical potentials, counted from the elements at 0 K, of 0.00 eV for Hg, −0.71 eV for Cd and −0.32 eV for Te, in equilibrium with elemental Hg, solid CdTe from the Materials Project and solid HgTe from the Materials Project.", "In that growth, with the Fermi level at the conduction-band bottom, the formation energies, in the order in which the acceptors would pin it, are 0.90 eV for the Hg vacancy (2−), 0.91 eV for the Cd vacancy (2−), 1.60 eV for the Te vacancy (2−), 3.56 eV for Hg on Te (4−), 2.90 eV for Hg on Te (3−, spin 1/2), 4.01 eV for Cd on Te (4−), 2.48 eV for Hg on Te (2−), 3.19 eV for Cd on Te (2−), 1.97 eV for Hg on Te (−, spin 1/2), 3.97 eV for interstitial Te (2−), 1.99 eV for the Te vacancy (−, spin 1/2), 2.84 eV for Cd on Te (−, spin 1/2) and 3.18 eV for interstitial Te (−, spin 1/2). Where a defect costs more at a greater charge, by these energies it never takes that charge with the Fermi level in the gap. Around the Hg vacancy (2−), its 4 nearest Te (at first 2.83 Å away) move about 0.3 Å inwards.", "Te on Hg (4+), Te on Hg (3+), Te on Cd (4+), Te on Cd (3+), Hg on Te (4+), Hg on Te (3+), Cd on Te (4+) and Cd on Te (3+) are left out, since each doesn't hold that charge here, and takes electrons from the valence band or from distant atoms. Cd on Te (3−) is left out, since it doesn't hold that charge here, and gives electrons to the conduction band or to distant atoms. Whether a defect holds a charge was tested only in PBEsol or r²SCAN, so a state that is left out might be held with the Fermi level between r²SCAN's band edge and HSE06's. Both limits lie beyond r²SCAN's own band edges, so such a state could pin the Fermi level sooner. A hole or an electron in a wide orbital that is made of a band's own states is taken to move with that band's edge from r²SCAN to HSE06. The formation energies above include that change, which is 0.20 eV for interstitial Hg (+, spin 1/2) and 0.20 eV for the Te vacancy (−, spin 1/2).", "Another form of this crystal is 5 meV per atom lower, so this one may be unstable to a distortion that this supercell can't hold.", "The remaining notes are on the crystal's structure and ground state.", "In r²SCAN+rVV10, a gap as narrow as this crystal's is often half the real one, or less."]}, "run_times": {"this_property": ["Our DFT code, r²SCAN single point, 2 runs (4 atoms): 4 s (75 k-points) and 8 s (320 k-points) on 4 vCPUs (AMD EPYC).", "Our DFT code, r²SCAN single point with band energies, 4 runs (4 atoms, 196 k-points): from 7 s (bands at 7 k-points) to 11 s (bands at 117 k-points) on 4 vCPUs (AMD EPYC), summing to 35 s.", "Our DFT code, HSE06 single point (4 atoms, 144 k-points): 26 s on 16 vCPUs (AMD EPYC).", "Our DFT code, HSE06 single point with band energies (4 atoms, 144 k-points, bands at 4 k-points): 45 s on 16 vCPUs (AMD EPYC).", "Our DFT code, r²SCAN DFPT permittivity and Born charges with their ground state (4 atoms, 75 k-points): 2.5 min on 4 vCPUs (AMD EPYC).", "Our DFT code, r²SCAN DFPT Γ-point phonons with their ground state (4 atoms, 75 k-points): 6.7 min on 4 vCPUs (AMD EPYC).", "pydefect, finite-size charge corrections, 86 runs: 1 to 4 s each on 4 vCPUs, summing to 3.1 min.", "Its runs, timed or not, include those on the perfect crystal, and any on an element, but not those behind its hull of competing phases."]}}